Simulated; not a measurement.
{"subject": "Diffusion of one Pd adatom on bare anatase TiO₂(101)", "series": ["Adatoms on bare anatase TiO₂(101), in which the adatom changes", "Pd adatoms on bare faces of compounds and semiconductors, in which the substrate changes"], "substrate": "The cell has Ti₄₈O₉₆ and one adatom, in 11.33 × 10.25 Å at 90°, and is 28.3 Å high. The slab was cut from the bulk crystal, with 4 corrugated layers, of which the lowest is held. Its back is bare. Its lattice constants are r²SCAN+rVV10's. The clean slab was relaxed in each semilocal method, also from one random shake, which found nothing lower by over 0.02 eV.", "method": {"r²SCAN+rVV10": "Plane-wave PAW in the DFT code, with a cutoff of 570 eV (the middle of a smooth one), 2 × 2 k-points shifted off Γ, Gaussian smearing of 0.01 eV extrapolated to zero, and a dipole correction. Spin is collinear, with a free moment. Each site and saddle is converged to 0.03 eV/Å on DFT's own forces, and each saddle's DFT curvature along its path is negative or nearly zero, unless a doubt says otherwise. Forces had an SCF tolerance of 1e-6 eV an atom, which is looser than the default. Each energy had the default, and the program's search for lower electronic states.", "rev-vdW-DF2": "Converged in the same way in the same cell, with a cutoff of 510 eV. Its points began at r²SCAN+rVV10's, and it had no search of its own for other sites or paths.", "PBEsol": "Converged in the same way in the same cell, with a cutoff of 510 eV. r²SCAN+rVV10's points didn't give its barriers, so it had a search of its own, from those paths.", "HSE06+D3(BJ)": "Single points on r²SCAN+rVV10's structures, at 510 eV, with the search for lower electronic states. D3 has its published weights, under which its coefficients can jump along a path, so the barriers are HSE06's without it. Only each route's highest saddle was repeated.", "search": "The learned potential PET-MAD-S v1.6.0, corrected to this case's 65 r²SCAN+rVV10 points, proposed the structures. From 14 unlike places it found 6 sites and traced 13 paths between sites. Exchange with the surface's atoms isn't covered. Every energy here is DFT's, but which sites a saddle joins, and the stability of each point in other directions, rest on that corrected potential. Further rounds let routes stop at minima beneath the surface that lie above the lowest site, but DFT converged no lower route, so the sites and routes are the earlier rounds'.", "left_out": "The energies have no zero-point or thermal part, and no spin–orbit coupling. The cell is neutral, and the surface has no defects but those named."}, "known_errors": ["Against 87 measured barriers on flat faces, mostly of metals, r²SCAN+rVV10's median error is 26% (0.08 eV), more often too high than too low, which misses our mark of 20%. Between cases that share an adatom or a substrate and differ by over 0.1 eV, it has the right order in 169 of 186 pairs, with a mean error of 47% of the mean difference. The measurements have errors too, and those of different laboratories sometimes differ severalfold. Only 9 of them aren't on metals (Ge(001), Si(001), TiO2(110), graphene), and there the median error is 31% (0.09 eV), or 26% in PBEsol.", "Against 26 measured adsorption energies of metal atoms, nearly all on metals, r²SCAN+rVV10's median error is 26% (0.53 eV; always guessing the measured median gives 15%), and it binds too strongly in 21. That misses our mark of 10%.", "A harder search from other starts, begun on another potential, was made for 19 random cases of this sort (4 slower ones, on the less symmetric faces above all, had not ended, and may do worse). It changed 1 of 18 barriers by over 0.03 eV (+0.12 eV), and 3 more had a value in only one of the searches. Rearranged structures are only met by chance, and it met one over 0.1 eV below the usual search's lowest in 4 of those cases. In one its lowest site was 0.1 eV (3%) lower.", "Thicker or wider slabs of this sort weren't tried with an adatom."], "meanings": "An adsorption energy is from the clean slab and the free atom, and is negative where the atom binds. A barrier for hopping is the highest saddle on the lowest route that was found from the adatom's lowest site to a copy of it, less that site's energy. A structure counts as rearranged, and not as a site, if an atom of the slab has left its place, or if the adatom lies over 2 Å below where it would touch the slab from above (by covalent radii).", "energies_eV": {"barrier for hopping, in the easiest direction": {"r²SCAN+rVV10": 0.342, "rev-vdW-DF2": 0.381, "PBEsol": 0.594, "HSE06": 0.02}, "barrier for hopping, in any other direction": {"r²SCAN+rVV10": 0.435, "rev-vdW-DF2": 0.447, "PBEsol": 0.673, "HSE06": 0.02}, "adsorption energy": {"r²SCAN+rVV10": -2.101, "rev-vdW-DF2": -1.833, "PBEsol": -2.261, "HSE06+D3(BJ)": -1.398}}, "agreement_between_methods": ["The barrier for hopping spans 0.574 eV among these 4 methods, or 172% of their mean size.", "The adsorption energy spans 0.863 eV among these 4 methods, or 45% of their mean size.", "They agree on the sign of each energy that more than one of them gives."], "rates_per_second": {"about": "At 25, 100, 250 and 400 °C, for crossing one copy of that saddle from the site that its barrier counts from, by transition-state theory with no tunnelling or recrossing. Every method takes r²SCAN+rVV10's prefactors, which treat the adatom alone, on a held slab, as a quantum harmonic oscillator. The prefactors haven't been checked against measurements, and an error of 0.1 eV in a barrier changes a rate 49-fold at 25 °C and 5.6-fold at 400 °C.", "hopping, in the easiest direction": {"prefactor": "8.5e12, 8.4e12, 8.3e12, 8.2e12 (from vibrations of 3.2, 3.5 and 5.6 THz at the site, and 2.2 and 3.5 THz across the saddle)", "note": "The barrier is under 3 kT from 25 °C in HSE06. The motion is then no longer by separate hops, and the rate is only a scale.", "r²SCAN+rVV10": "1.4e7, 2.0e8, 4.2e9, 2.3e10", "rev-vdW-DF2": "3.1e6, 6.0e7, 1.8e9, 1.2e10", "PBEsol": "7.7e2, 7.9e4, 1.6e7, 2.9e8", "HSE06": "3.9e12, 4.5e12, 5.3e12, 5.8e12", "fastest_over_slowest": "5.0e9, 5.7e7, 3.4e5, 2.0e4"}, "hopping, in any other direction": {"prefactor": "9.9e12, 9.8e12, 9.7e12, 9.6e12 (from vibrations of 3.2, 3.5 and 5.6 THz at the site, and 1.5 and 4.6 THz across the saddle)", "note": "The barrier is under 3 kT from 25 °C in HSE06. The motion is then no longer by separate hops, and the rate is only a scale.", "r²SCAN+rVV10": "4.4e5, 1.3e7, 6.2e8, 5.3e9", "rev-vdW-DF2": "2.7e5, 9.0e6, 4.8e8, 4.3e9", "PBEsol": "4.2e1, 7.9e3, 3.2e6, 8.8e7", "HSE06": "4.5e12, 5.2e12, 6.2e12, 6.8e12", "fastest_over_slowest": "1.1e11, 6.6e8, 2.0e6, 7.7e4"}}, "routes_in_r²SCAN+rVV10": {"barrier for hopping, in the easiest direction": "The route runs along [010]. On the corrected potential the route has 4 moves, of 1.3, 2.0, 2.0 and 1.3 Å, and advances by (-3.8, 0.0) Å.", "barrier for hopping, in any other direction": "The route runs across [010]. On the corrected potential the route has 5 moves, of 1.6, 0.4, 2.2, 2.0 and 1.3 Å, and advances by (1.9, -5.1) Å."}, "sites_and_saddles_in_r²SCAN+rVV10": {"lowest site": {"nearest_neighbours_A": "1 O at 2.07, 1 O at 2.08, 1 O at 2.54, 1 O at 2.58, 1 Ti at 2.78, 1 Ti at 2.79, 1 Ti at 2.81, 1 Ti at 2.84", "height_over_the_clean_slab's_outermost_atom_A": 0.35, "most_displaced_atom_of_the_slab": "O, by 0.34 Å", "adatom's_Bader_charge_e": 0.22, "adatom's_Hirshfeld_moment_muB": 0.0, "highest_filled_and_lowest_empty_level_at_the_sampled_k_points_from_the_vacuum_eV": {"r²SCAN+rVV10": [-5.63, -4.71], "HSE06+D3(BJ)": [-6.03, -4.32]}, "atoms_around_the_adatom_A": "Pd 0.00 0.00 0.00; O -2.05 -0.09 -0.27; O 2.06 -0.09 -0.27; O 0.03 -2.35 -0.98; O 0.02 1.58 -2.04; Ti -1.86 1.07 -1.77; Ti -1.84 -1.73 -1.19; Ti 1.90 1.07 -1.77; Ti 1.90 -1.74 -1.19; O -1.80 -0.79 -2.68; O 1.85 -0.79 -2.69; O -1.85 2.86 -0.96; O 1.90 2.86 -0.96; Ti 0.02 3.39 -1.24"}, "saddle of the hop in the easiest direction": {"energy_over_the_lowest_site_eV": 0.342, "nearest_neighbours_A": "1 O at 2.35, 1 O at 2.39, 1 Ti at 2.51, 1 O at 2.55, 1 Ti at 2.74", "height_over_the_clean_slab's_outermost_atom_A": 0.93, "most_displaced_atom_of_the_slab": "Ti, by 0.13 Å", "adatom's_Bader_charge_e": 0.24, "adatom's_Hirshfeld_moment_muB": 0.0, "highest_filled_and_lowest_empty_level_at_the_sampled_k_points_from_the_vacuum_eV": {"r²SCAN+rVV10": [-5.56, -4.44], "HSE06+D3(BJ)": [-6.27, -4.07]}, "adatom's_rough_share_of_the_motion_along_the_path": 0.91, "atoms_around_the_adatom_A": "Pd 0.00 0.00 0.00; O 1.22 1.21 -1.61; O 1.19 -1.86 -0.90; Ti -0.73 1.71 -1.69; O -0.69 -0.29 -2.44; Ti 1.22 -0.65 -2.37; O -2.59 1.17 -1.57; O -2.52 -1.83 -0.93; O -0.71 3.32 -0.89; Ti -2.55 -0.66 -2.37; O 3.09 -0.28 -2.31; Ti 3.11 1.69 -1.81; Ti 1.20 -3.44 -1.82"}, "saddle of the hop in another direction": {"energy_over_the_lowest_site_eV": 0.435, "nearest_neighbours_A": "1 O at 2.14, 1 Ti at 2.46", "height_over_the_clean_slab's_outermost_atom_A": 1.26, "most_displaced_atom_of_the_slab": "Ti, by 0.11 Å", "adatom's_Bader_charge_e": 0.21, "adatom's_Hirshfeld_moment_muB": 0.0, "highest_filled_and_lowest_empty_level_at_the_sampled_k_points_from_the_vacuum_eV": {"r²SCAN+rVV10": [-5.4, -4.27], "HSE06+D3(BJ)": [-6.12, -3.9]}, "adatom's_rough_share_of_the_motion_along_the_path": 0.93, "atoms_around_the_adatom_A": "Pd 0.00 0.00 0.00; O -0.73 -0.07 -2.01; Ti 1.27 0.38 -2.07; O 1.26 2.05 -1.22; O 1.20 -1.55 -2.67; Ti -0.69 -1.95 -2.69; Ti -2.62 0.41 -2.16; O -0.69 -3.13 -1.27; O -2.58 1.99 -1.26; O 3.12 -0.12 -1.90; O -2.59 -1.57 -2.66; O 1.19 1.39 -3.60"}, "other site 1": {"energy_over_the_lowest_site_eV": 0.241, "nearest_neighbours_A": "1 O at 2.33, 2 O at 2.44, 1 Ti at 2.62, 2 O at 2.87, 2 Ti at 2.89", "height_over_the_clean_slab's_outermost_atom_A": 0.73, "most_displaced_atom_of_the_slab": "O, by 0.19 Å", "adatom's_Bader_charge_e": 0.25, "adatom's_Hirshfeld_moment_muB": 0.0, "highest_filled_and_lowest_empty_level_at_the_sampled_k_points_from_the_vacuum_eV": {"r²SCAN+rVV10": [-5.38, -4.49]}, "atoms_around_the_adatom_A": "Pd 0.00 0.00 0.00; O 0.00 0.17 -2.32; O 1.86 -1.39 -0.72; O -1.87 -1.39 -0.72; Ti 0.00 2.15 -1.49; O 1.90 1.63 -1.39; O -1.90 1.63 -1.39; Ti 1.89 -0.19 -2.17; Ti -1.89 -0.19 -2.17; O 0.00 -3.48 -1.39; O 0.00 3.76 -0.68; Ti 1.89 -2.99 -1.62; Ti -1.89 -2.99 -1.62; O 1.90 -2.04 -3.11; O -1.90 -2.04 -3.11"}}, "in_the_other_searches": {"PBEsol": {"lowest site": {"nearest_neighbours_A": "2 O at 2.04, 1 O at 2.52, 1 O at 2.57, 2 Ti at 2.76, 2 Ti at 2.78", "size_of_the_adatom's_moment_muB": 0.0}, "saddle of the easiest hop": {"nearest_neighbours_A": "1 O at 2.29, 1 O at 2.38, 1 O at 2.44, 1 Ti at 2.55, 1 Ti at 2.65", "size_of_the_adatom's_moment_muB": 0.0}}}, "clean_surface": {"band_edges_on_a_Γ_centred_2x2_mesh_from_the_vacuum_eV": {"r²SCAN+rVV10": [-7.74, -4.99], "HSE06+D3(BJ)": [-8.47, -4.58]}, "the_same_at_the_k_points_of_the_adatom's_runs,_which_can_miss_the_edges": {"r²SCAN+rVV10": [-7.77, -4.86], "HSE06+D3(BJ)": [-8.5, -4.44]}}, "free_atom": {"moment_muB": {"r²SCAN+rVV10": 0.0, "rev-vdW-DF2": 0.0, "PBEsol": 0.0, "HSE06+D3(BJ)": 0.0}}, "run_times": ["r²SCAN+rVV10 relaxation of a clean slab (144 atoms): 575 s on 16 vCPUs (Intel Xeon).", "search for sites and paths on the learned potential PET-MAD-S v1.6.0 (145 atoms): 797 s on 16 vCPUs (Intel Xeon).", "r²SCAN+rVV10 single points that steer the search in the DFT code, 9 runs (145 atoms): 381 to 851 s each on 16 vCPUs (AMD EPYC, AMD EPYC 9755, Intel Xeon, Intel Xeon 6975P-C).", "search for sites and paths on the learned potential PET-MAD-S v1.6.0, corrected to the DFT points so far, 10 runs (145 atoms): 1,754 to 11,549 s each on 16 vCPUs (AMD EPYC, Intel Xeon).", "r²SCAN+rVV10 points that settle a minimum, and its search for lower states, in the DFT code, 2 runs (145 atoms): 953 to 2,344 s each on 16 vCPUs (AMD EPYC, Intel Xeon).", "r²SCAN+rVV10 points that settle a saddle, and its search for lower states, in the DFT code, 5 runs (145 atoms): 1,132 to 1,945 s each on 16 vCPUs (AMD EPYC, Intel Xeon).", "r²SCAN+rVV10 single points that steer the search in the DFT code (145 atoms): 33 s on one H100.", "r²SCAN+rVV10 points that settle a minimum, and its search for lower states, in the DFT code (145 atoms): 155 s on one H100.", "r²SCAN+rVV10 single point of a clean slab, with the search for lower states, in the DFT code (144 atoms): 631 s on 16 vCPUs (Intel Xeon).", "r²SCAN+rVV10 states of a free atom in the DFT code (1 atoms): 141 s on 8 vCPUs (AMD EPYC).", "r²SCAN+rVV10 single point of a clean slab, for its band edges, in the DFT code (144 atoms): 10 s on one H200.", "r²SCAN+rVV10 single points for the adatom's vibrations in the DFT code, 3 runs (145 atoms): 23 s each on one H100.", "rev-vdW-DF2 relaxation of a clean slab, 2 runs (144 atoms): 95 to 493 s each on 16 vCPUs (AMD EPYC 9755, Intel Xeon).", "rev-vdW-DF2 single point of a clean slab, with the search for lower states, in the DFT code (144 atoms): 409 s on 16 vCPUs (Intel Xeon).", "rev-vdW-DF2 states of a free atom in the DFT code (1 atoms): 38 s on 8 vCPUs (AMD EPYC).", "rev-vdW-DF2 points that settle a minimum, and its search for lower states, in the DFT code, 2 runs (145 atoms): 60 to 71 s each on one H100.", "rev-vdW-DF2 points that settle a saddle, and its search for lower states, in the DFT code, 4 runs (145 atoms): 64 to 78 s each on one H100.", "PBEsol relaxation of a clean slab, 2 runs (144 atoms): 51 to 389 s each on 16 vCPUs (AMD EPYC 9755).", "PBEsol single point of a clean slab, with the search for lower states, in the DFT code (144 atoms): 182 s on 16 vCPUs (Intel Xeon 6975P-C).", "PBEsol states of a free atom in the DFT code (1 atoms): 21 s on 8 vCPUs (AMD EPYC).", "PBEsol points that settle a minimum, and its search for lower states, in the DFT code, 3 runs (145 atoms): 64 to 122 s each on one H100.", "PBEsol points that settle a saddle, and its search for lower states, in the DFT code, 8 runs (145 atoms): 55 to 210 s each on one H100.", "PBEsol single points that steer the search in the DFT code, 4 runs (145 atoms): 14 to 21 s each on one H100.", "HSE06+D3(BJ) single point of a clean slab, with the search for lower states, in the DFT code (144 atoms): 79 s on one H100.", "HSE06+D3(BJ) states of a free atom in the DFT code (1 atoms): 50 s on 8 vCPUs (Intel Xeon).", "HSE06+D3(BJ) single point of a clean slab, for its band edges, in the DFT code (144 atoms): 15 s on one H100.", "HSE06+D3(BJ) single points, with the search for lower states, in the DFT code (145 atoms): 182 s on one H100."]}